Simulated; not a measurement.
{"formula": "Y2CdS4", "space_group": "Fd-3m", "property": "orbital make-up of the electronic states", "method": {"name": "r²SCAN+rVV10, with Löwdin's projections of the states", "program": "our DFT code", "known_error": "In our tests on 61 crystals, our DFT code and VASP agreed within 0.05 eV on a centre and 1 point on a share nine times in ten, but another choice of orbitals often changes a share by 10 to 60% of itself, and typically moves a centre by 0.1 eV, or by 0.3 for an early metal's d and 0.7 for a metal's p."}, "notes": ["Our DFT code projects the states on free atoms' orbitals, made orthogonal by Löwdin's method, and our own script averages over energy, so counts and shares are approximate.", "A shell's centre is the mean energy of the middle 80% of its filled states, over all its element's atoms, and its marks are the means around their 10% and 90% points. Its count includes its share of the bonds, so a formally empty shell has one too.", "In our tests against measurement (in arXiv:1505.05245 and arXiv:2007.11150), r²SCAN put the d states of Zn and Cd 1.6 to 3.2 eV too high.", "Energies are from the valence-band top, and states are counted down to −17 eV. A shell may have gaps between its marks, so its centre is a mean and needn't be a level. Weight in a distant band can pull a mark far out, and the centre too.", "The shares of the highest filled and the lowest empty state are means over any states that are degenerate with them. Those within 0.3 eV can differ, since a flatter band nearby can outweigh that state.", "The d shell of Y is wide enough to take in part of the neighbours' states, so its weight in the filled states can be too high.", "The remaining notes are on the crystal's structure and ground state.", "The gap in r²SCAN+rVV10 is typically 20 to 30% too narrow, by our tests."], "caution": "Some of these results are doubtful; see the notes after them.", "structure": {"origin_choice": 2, "cell": {"a": 11.206}, "sites": [["Y", "16c", 0, 0, 0], ["Cd", "8b", 0.375, 0.375, 0.375], ["S", "32e", 0.2434, 0.2434, 0.2434]], "relaxed_in": "r²SCAN+rVV10", "starting_structure": "a calculated one from the Materials Project"}, "values": {"filled_shells": {"Y 4d": {"electrons_per_atom": 1.7, "centre_eV": null, "lower_mark_eV": null, "upper_mark_eV": -1.1}, "Cd 4d": {"electrons_per_atom": 10.0, "centre_eV": -7.5, "lower_mark_eV": -7.6, "upper_mark_eV": -7.4}, "S 3p": {"electrons_per_atom": 4.9, "centre_eV": -1.67, "lower_mark_eV": -3.2, "upper_mark_eV": -0.6}}, "shares_within_0.3_eV_of_the_valence_band_top_percent": {"S 3p": 94, "Y 4d": 3, "Cd 4d": 1, "the rest": 2}, "shares_within_0.3_eV_of_the_conduction_band_bottom_percent": {"Y 4d": 53, "S 3p": 5, "the rest": 42}, "shares_of_the_highest_filled_state_percent": {"S 3p": 97, "Cd 4d": 2, "the rest": 2}, "shares_of_the_lowest_empty_state_percent": {"Y 4d": 54, "the rest": 46}}, "ground_state": {"method": "r²SCAN+rVV10", "program": "our DFT code", "energy_above_hull_meV_per_atom": 6, "magnetic_order": "none"}, "notes_on_the_results": {"notes": ["Part of Y 4d lies far down, among the s bands, which pull its lower mark down to −11.5 eV, and can pull its centre too, which comes out at −3.07 eV, so neither is given as a value.", "The rest of the states lies in shells that aren't named, such as most elements' outer s, or in no orbital, as between the atoms. At the conduction-band bottom it is so large that the named shells are a poor description. Most metals' empty p shells aren't projected on, so their neighbours' counts and shares take in part of that weight.", "The remaining notes are on the crystal's structure and ground state.", "Learned potentials relaxed some other structures of this formula and put them higher, and DFT didn't calculate them, so one may still be lower."]}, "run_times": {"this_property": ["Our DFT code, r²SCAN+rVV10 single point with density of states (14 atoms, 4×4×4 k-mesh, 9×9×9 k-mesh for the density of states): 15 s on 16 vCPUs (AMD EPYC)."]}}